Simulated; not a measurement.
{"formula": "Cu5Al2Si", "space_group": "Pbam", "property": "relaxed structure and formation energy", "method": {"name": "r²SCAN", "program": "dft", "known_error": "On alloys and other crystals with few anions or none in our tests, it missed measured formation enthalpies by 0.05 eV per atom and volumes by 1.5% on average. Its competing phases and elements may have used any of our builds. Put on one zero, their energies agreed within 0.13 meV per atom in nine of ten, but about one magnetic run in fifty ended in another state."}, "notes": ["A learned potential took the relaxation's first steps, and DFT finished it. No distortion of lower symmetry was looked for, except any that an order of spins or orbitals brings, so the crystal may be unstable against one.", "The hull is built from a list of measured and predicted phases of these elements, in the same method. Most of those were relaxed by a learned potential and then loosely by DFT, which in a few left the potential's cell as it was.", "In our tests the cohesive energies of 22 transition metals missed by 0.4 eV per atom on average, and a compound carries its elements' errors in proportion.", "The states at the Fermi level are averaged over about 0.1 eV.", "A label such as Cu1 counts that element's sites, in the structure's order.", "The formation energy is relative to fcc Cu, fcc Al and diamond Si.", "Our list of phases has no other structure of this formula, so none was compared."], "values": {"formation_energy_eV_per_atom": -0.116, "energy_above_hull_meV_per_atom": 77, "cohesive_energy_eV_per_atom": 4.03, "band_gap_eV": 0.0, "states_at_fermi_level_per_eV_per_atom": 0.28, "unenhanced_sommerfeld_coefficient_mJ_per_K2_per_mol_of_atoms": 0.66, "density_g_per_cm3": 6.74, "volume_Å3_per_atom": 12.3, "magnetic_order": "none", "dimensions_of_bonding": 3, "is_polar": false, "nearest_neighbours_Å": {"Cu–Si": 2.5, "Cu–Al": 2.55}, "neighbours": {"Cu1": "4 Al at 2.59 Å, 2 Si at 2.60 Å and 6 Cu (4 at 2.60 and 2 at 2.65 Å) [cuboctahedron]", "Cu2": "1 Si at 2.50 Å, 4 Al (2 at 2.55 and 2 at 2.56 Å) and 7 Cu at 2.58 to 2.68 Å [cuboctahedron]", "Cu3": "2 Si at 2.53 Å, 4 Al at 2.55 to 2.64 Å and 6 Cu (2 at 2.58, 2 at 2.60 and 2 at 2.68 Å) [cuboctahedron]", "Al": "10 Cu at 2.55 to 2.64 Å and 2 Si at 2.70 Å [cuboctahedron]", "Si": "8 Cu (2 at 2.50, 4 at 2.53 and 2 at 2.60 Å) and 4 Al at 2.70 Å [cuboctahedron]"}, "shortest_distances_of_other_pairs_Å": {"Al–Al": 3.53, "Si–Si": 3.68}, "lowest_mixture_of_other_formulas": [{"formula": "Cu9Al4", "space_group": "P-43m", "share_of_atoms": 0.812, "formation_energy_eV_per_atom": -0.23, "structure_is_from": "the Materials Project"}, {"formula": "Si", "share_of_atoms": 0.109}, {"formula": "Cu4Si", "space_group": "P2_13", "share_of_atoms": 0.078, "formation_energy_eV_per_atom": -0.081, "structure_is_from": "our own calculations"}], "energy_above_that_mixture_meV_per_atom": 77}, "structure": {"cell": {"a": 5.196, "b": 10.288, "c": 3.683}, "sites": [["Cu", "2a", 0, 0, 0], ["Cu", "4g", 0.0098, 0.2571, 0], ["Cu", "4h", 0.2366, 0.6185, 0.5], ["Al", "4h", 0.2288, 0.8661, 0.5], ["Si", "2c", 0, 0.5, 0]], "relaxed_in": "r²SCAN", "before_relaxation": {"source": "a calculated one from the Alexandria database", "space_group": "Pbam", "cell": {"a": 5.227, "b": 10.575, "c": 3.683}, "sites": [["Cu", "2a", 0, 0, 0], ["Cu", "4g", 0.0134, 0.2562, 0], ["Cu", "4h", 0.2341, 0.6179, 0.5], ["Al", "4h", 0.2258, 0.8655, 0.5], ["Si", "2c", 0, 0.5, 0]]}}, "notes_on_the_results": {"notes": ["No lower state came from starting with parallel spins."]}, "run_times": {"relaxation_and_ground_state": ["The learned potential PET-MAD, first guess at the structure, which DFT may not use (16 atoms): 13 s on 4 vCPUs (AMD EPYC).", "r²SCAN single point, 2 runs (16 atoms): 18 s (180 k-points, light settings) and 23 s (48 k-points, spin-polarised) on 4 vCPUs (Intel Xeon).", "r²SCAN single point, 3 runs (16 atoms): from 8 s (440 k-points) to 13 s (180 k-points, spin-polarised, light settings) on 16 vCPUs, summing to 33 s.", "r²SCAN relaxation, 2 runs (16 atoms): 12 s (440 k-points, 5 steps) and 18 s (192 k-points, 6 steps) on 16 vCPUs.", "r²SCAN single point with band energies (16 atoms, 240 k-points, bands at 225 k-points): 16 s on 16 vCPUs (Intel Xeon).", "Together these used 25 vCPU-minutes."]}}